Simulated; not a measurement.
{"formula": "C3H10N2O5", "space_group": "Pna2_1", "property": "effective masses", "method": {"name": "r²SCAN+rVV10 without spin–orbit coupling or phonons, as the bare bands' conductivity masses, averaged over each edge's carriers at 300 K", "program": "The DFT code and BoltzTraP2 26.3.1"}, "notes": ["A carrier's mass is the harmonic mean over directions.", "The distance to the next band is the least at one k-point, among the states within 0.1 eV of the edge.", "Values are capped at 50 mₑ. A heavier mass is only rough, and the interpolation's noise can make it far too light.", "Coordinates of k are in the reciprocal axes of the conventional cell.", "The remaining notes are on the crystal's structure and ground state.", "In a crystal of molecules, the gap in r²SCAN+rVV10 was typically 35 to 45% narrower than by G₀W₀ in our tests."], "structure": {"cell": {"a": 8, "b": 7.337, "c": 10.67}, "sites": [["C", "4a", 0.0089, 0.0511, 0], ["C", "4a", 0.136, 0.1603, 0.079], ["C", "4a", 0.2064, 0.5405, 0.5854], ["H", "4a", 0.0489, 0.6204, 0.9461], ["H", "4a", 0.0371, 0.6078, 0.2093], ["H", "4a", 0.0494, 0.0986, 0.2451], ["H", "4a", 0.1441, 0.809, 0.8903], ["H", "4a", 0.1619, 0.5984, 0.3364], ["H", "4a", 0.1667, 0.285, 0.0284], ["H", "4a", 0.1733, 0.6078, 0.8193], ["H", "4a", 0.1879, 0.7679, 0.2326], ["H", "4a", 0.2407, 0.1406, 0.4618], ["H", "4a", 0.2449, 0.5598, 0.1933], ["O", "4a", 0.0292, 0.0489, 0.8833], ["O", "4a", 0.0763, 0.209, 0.198], ["O", "4a", 0.0987, 0.0382, 0.5605], ["O", "4a", 0.1211, 0.5215, 0.4877], ["O", "4a", 0.1771, 0.4617, 0.6881], ["N", "4a", 0.1566, 0.6718, 0.905], ["N", "4a", 0.1569, 0.6327, 0.2421]], "relaxed_in": "r²SCAN+rVV10", "starting_structure": "a measured one from the Crystallography Open Database"}, "values": {"electron_mass_mₑ": 4.6, "electron_masses_by_direction_mₑ": {"along a": 2.1, "along c": 11, "along b": 12}, "electron_density_of_states_mass_mₑ": 4.6, "effective_density_of_conduction_states_at_300_K_per_cm3": 2.5e+20, "conduction_bottom_at": "Γ", "distance_to_the_next_conduction_band_eV": 0.0, "hole_mass_mₑ": 18, "hole_masses_by_direction_mₑ": {"along c": 9.4, "along a": 18, "along b": "over 50"}, "hole_density_of_states_mass_mₑ": 17, "effective_density_of_valence_states_at_300_K_per_cm3": 1.8e+21, "valence_top_at": "near k = (0.22, 0, 0)", "distance_to_the_next_valence_band_eV": 0.0}, "ground_state": {"method": "r²SCAN+rVV10", "program": "dft", "energy_above_hull_meV_per_atom": 71, "magnetic_order": "none"}, "notes_on_the_results": {"notes": ["Holes, whose edge lies at a point near k = (0.22, 0, 0): 9.37 mₑ along c, 18.2 along a and 170 along b, with a harmonic mean of 17.9. Their density-of-states mass, with all bands and valleys, is 17.0 mₑ. At the edge's own wavevector, the next band lies 0.04 eV lower. Among the states within 0.1 eV of the edge, that vertical distance falls to zero.", "The remaining notes are on the crystal's structure and ground state.", "Its volume ends 6% smaller than in the measured structure from which it began. The calculation leaves out thermal and zero-point expansion."], "on_the_method": {"known_error": "We have no test on crystals of molecules or on bands as narrow as its electrons' and holes', whose masses depend strongly on the functional, and whose real carriers often hop as small polarons."}}, "run_times": {"this_property": ["r²SCAN+rVV10 single point with band energies, 6 runs (80 atoms, 3×3×3 k-mesh): from 13 s (bands at 1 k-point) to 4.2 min (bands at 320 k-points) on 16 vCPUs, summing to 9.8 min.", "BoltzTraP2, band interpolation and Boltzmann transport (80 atoms, 8 bands, 162 irreducible k-points): 3 s on 4 vCPUs (Intel Xeon).", "Together these used 2.6 vCPU-hours."]}}